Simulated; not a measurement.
{"formula": "MoMn2P12", "space_group": "C2/c", "property": "electronic permittivity and Born charges", "method": {"name": "HSE06 perturbation theory, with the ions held, on the structure from r²SCAN", "program": "dft", "known_error": "In our tests of HSE06 on 19 crystals without moments, the electronic permittivity was typically 2% from the measured one, and at worst 35% too low."}, "notes": ["The structure's stability wasn't tested in HSE06."], "caution": "Some of these results are doubtful; see the notes after them.", "structure": {"cell": {"a": 15.977, "b": 5.72, "c": 10.572, "beta": 115.95}, "sites": [["Mo", "4e", 0, 0.1952, 0.25], ["Mn", "8f", 0.1806, 0.3093, 0.0458], ["P", "8f", 0.0332, 0.4548, 0.9266], ["P", "8f", 0.0616, 0.1399, 0.6668], ["P", "8f", 0.1165, 0.0518, 0.5046], ["P", "8f", 0.1532, 0.325, 0.241], ["P", "8f", 0.1781, 0.3239, 0.8366], ["P", "8f", 0.2271, 0.323, 0.5751]], "relaxed_in": "r²SCAN", "starting_structure": "a calculated one from the Materials Project"}, "values": {"electronic_permittivity": null, "refractive_index": null, "principal_refractive_indices": null, "birefringence": null, "reflectance_below_the_gap": null, "electronic_polarisability_Å3_per_formula_unit": null, "electronic_permittivity_tensor": null, "born_charges_e": null}, "ground_state": {"method": "r²SCAN", "program": "dft", "energy_above_hull_meV_per_atom": 11, "magnetic_order": "none"}, "notes_on_the_results": {"notes": ["The numbers that follow are only as calculated, and are too unsure to count as results. The response to a field didn't converge with the k-points of our usual mesh, and no finer one was run.", "Electronic permittivity ε∞, with the ions held: 15.26 along b, and from 15.53 to 16.12 in the plane of a and c, with a mean of 15.63. Well below the gap and above the vibrations, the mean gives a refractive index of 3.954, and the birefringence is 0.109.", "Born charges in e, as means over directions, with their range over an element's sites: Mo −5.93, Mn −6.13, P +0.82 to +2.03.", "Where the gap without exact exchange is narrow or closed, as it is here, HSE06's electronic permittivity can be far off.", "The remaining notes are on the crystal's structure and ground state.", "In r²SCAN, a gap as narrow as this crystal's is often half the real one, or less."]}, "run_times": {"this_property": ["HSE06 single point (30 atoms, 24 k-points): 30 s on 16 vCPUs (AMD EPYC).", "HSE06 DFPT permittivity and Born charges with their ground state (30 atoms, 24 k-points): 54 min on 32 vCPUs (AMD EPYC).", "Together these used 29 vCPU-hours."]}}